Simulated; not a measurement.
{"formula": "Zr3Ag2Zn", "space_group": "P4/mmm", "property": "optical response and colour of a metal", "method": {"name": "r²SCAN", "program": "dft", "known_error": "In our tests on 21 metals, its reflectance near 633 nm missed the measured one by 4 percentage points in the median, but by 19 to 28 in copper, TiN and AuAl₂, and in an earlier test by 38 in VN."}, "notes": ["The spectrum is that of independent particles, without local fields or spin–orbit coupling. The free electrons' damping isn't calculated, but taken as 0.1 eV. The transitions between bands are smeared by 0.1 eV, and their lifetimes, which would smooth peaks and dips, are left out.", "A reflectance is a flat surface's at normal incidence, and the colour is that of its mirror reflection in daylight. They and ε are means over polarisations. The film is free-standing and has that mean ε, and the sunlight is AM1.5G. The sphere is far smaller than the wavelength, and a value for a range is a mean over photon energy.", "r²SCAN puts the filled d bands of Ag too high, so any transitions from them begin too low, in a true metal by some tenths of an eV. These are the figures of the magnetic order that is given, and can change much with that order. The plasma energy and colour can be far off if the moments are false.", "The lowest plasmon is taken as the first energy at which ε₁ rises through zero with an ε₂ under 2, or under 5 if that zero is sharp. The strongest peak of energy loss can lie far higher. Over 8 eV ε₁ often grazes zero, so the plasmon can be many eV wide, and another zero could have counted. Its energy hasn't been tested against measurement.", "The remaining notes are on the crystal's structure and ground state.", "r²SCAN can give a metal moments that are too large, or that the real one lacks, and can choose the wrong order."], "caution": "The crystal's structure or ground state is in some doubt; see the notes after the results.", "values": {"unscreened_plasma_energy_of_free_electrons_eV": 3.23, "least_unscreened_plasma_energy_over_polarisations_eV": 2.4, "polarisation_of_plasmon_and_onset": "across c", "lowest_plasmon_eV": 12.95, "interband_onset_eV": null, "reflectance_percent": {"450 nm": 47, "550 nm": 54, "633 nm": 57, "650 nm": 58}, "permittivity_at_633_nm": {"ε1": -4.4, "ε2": 17}, "interband_ε2": {"0.5 eV": 59, "0.75 eV": 55, "1 eV": 42, "1.25 eV": 31, "1.5 eV": 24, "2 eV": 17, "3 eV": 11, "5 eV": 5.5}, "plasmonic_quality_−ε1/ε2_at_633_nm": 0.25, "colour_CIELAB": {"L*": 78, "a*": 2, "b*": 7, "C*": 7}, "sunlight_absorbed_by_an_opaque_piece_percent": 41, "daylight_through_a_10_nm_film_percent": 30, "width_of_hyperbolic_range_eV": 0.0, "absorption_of_a_small_sphere_in_water_um2_per_um3": {"400 to 700 nm": 20, "700 to 1350 nm": 5.2}, "mean_interband_ε2_from_800_to_2500_nm": 42}, "structure": {"cell": {"a": 3.351, "c": 10.469}, "sites": [["Zr", "1a", 0, 0, 0], ["Zr", "2g", 0, 0, 0.3433], ["Ag", "2h", 0.5, 0.5, 0.176], ["Zn", "1d", 0.5, 0.5, 0.5]], "relaxed_in": "r²SCAN", "starting_structure": "a calculated one from the Alexandria database"}, "ground_state": {"method": "r²SCAN", "program": "dft", "energy_above_hull_meV_per_atom": 104, "magnetic_order": "ferromagnetic", "kind_of_order_is_decided_in_this_method": false}, "notes_on_the_results": {"notes": ["The free electrons' plasma energy is 3.23 eV (3.6 across c and 2.4 along c). The plasmon is given for light polarised across c, where the crystal conducts best. That polarisation's ε₁ first rises through zero at 4.64 eV, but with an ε₂ of 5.2 that is too damped to count as a plasmon. The lowest zero that is sharp, or has little loss, is the plasmon at 12.95 eV.", "Up to 8 eV, the mean ε₂ of the transitions between bands has a local peak of 8.7 at 6.0 eV. For light polarised across c, the ε₂ of the transitions between bands is already over 1 at 0.3 eV, the lowest energy that is looked at, so no onset is given. A clear window, in which it stays under 1 just above the plasmon, is looked for only where the plasmon lies under 5 eV.", "Between 0.5 and 5 eV, a small sphere of it in water absorbs with its most prominent peak at 4.53 eV, where its cross-section for each volume is 60 μm² per μm³ and ε is −0.52 + 5.7i for the polarisation that absorbs most. The sphere's plasmon needs ε₁ near −3.5 and a small ε₂.", "From 4.15 eV to 4.64 eV, ε₁ is negative for one polarisation and positive for another, and that is the widest of several such stretches. But to count as hyperbolic it has to be larger in size than ε₂ in both, and no such range is 0.05 eV wide. Within that stretch it comes nearest at 4.40 eV, where ε is −0.81 + 6.5i across c and 1.0 + 5.2i along c.", "The remaining notes are on the crystal's structure and ground state.", "The magnetic order is undecided, since the lowest states are too close to rank with confidence."]}, "run_times": {"this_property": ["r²SCAN single point with independent-particle optics (6 atoms, 968 k-points, 484-point k-mesh for the optics, 94 bands, k·p interpolation between the k-points, spin-polarised): 1.8 min on 4 vCPUs (Intel Xeon)."]}}